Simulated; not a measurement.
{"formula": "YSeF", "space_group": "P2_1/m", "property": "point defect", "of": {"defect": "Br on Se's site", "site": ["Se", "2e", 0.1602, 0.25, 0.9885]}, "method": {"name": "HSE06 supercell at one k-point, with the atoms held where r²SCAN left them after a search in PBEsol, and corrected for its size", "program": "VASP 6.6.1, with our DFT code for the band gap and the permittivities, and pydefect 0.10.1 for the correction"}, "notes": ["Only the nearest neighbours are listed, so longer bonds may be left out.", "The remaining notes are on the crystal's structure and ground state.", "The gap in r²SCAN is typically 20 to 30% too narrow, by our tests."], "caution": "Some of these results are doubtful; see the notes after them.", "values": {"host_band_gap_eV": 3.05, "stable_charges": [1, 0], "further_charges_may_be_stable": true, "transition_levels": [{"charges": "+1/0", "above_valence_band_eV": 2.98, "below_conduction_band_eV": 0.07, "kind": "shallow donor"}]}, "structure": {"cell": {"a": 9.982, "b": 4.086, "c": 13.033, "beta": 104.73}, "sites": [["Y", "2e", 0.0389, 0.25, 0.3799], ["Y", "2e", 0.377, 0.25, 0.8864], ["Y", "2e", 0.5443, 0.25, 0.3726], ["Y", "2e", 0.8831, 0.25, 0.8609], ["Se", "2e", 0.1602, 0.25, 0.9885], ["Se", "2e", 0.3289, 0.25, 0.4819], ["Se", "2e", 0.5868, 0.25, 0.7708], ["Se", "2e", 0.7579, 0.25, 0.2642], ["F", "2e", 0.0859, 0.25, 0.2062], ["F", "2e", 0.5503, 0.25, 0.0444], ["F", "2e", 0.9128, 0.25, 0.6935], ["F", "2e", 1.0189, 0.25, 0.5501]], "relaxed_in": "r²SCAN", "starting_structure": "a calculated one from the Materials Project"}, "ground_state": {"method": "r²SCAN", "program": "our DFT code", "energy_above_hull_meV_per_atom": 12, "magnetic_order": "none"}, "notes_on_the_results": {"notes": ["Charges from +1 to −1 were calculated, in a supercell of 72 atoms whose images lie 10.0 Å apart. There, at one mean-value k-point, away from Γ, VASP relaxed twelve defect structures with PBEsol, and then, with r²SCAN, the best at each charge that the defect held. A relaxation stops, often at its first step in the second functional, once it is predicted to gain under 4 meV more in the first or 8 meV in the second, and that gain is counted. One that runs out of steps may have up to 50 meV left. The size correction (after Kumagai and Oba) uses a static permittivity of 12.8 to 13.7 by axis. Of three sites it is on the one that is lowest at a charge of +1, by 0.12 and 0.16 eV in PBEsol. Its other charges were started only there, and on another site its levels may differ. Of the four sites that Se has, only three were calculated.", "VASP then ran HSE06 on two of the defect's structures and on the perfect cell, with the atoms held. Those are the states that were stable in r²SCAN or might become so, and the hybrid hasn't tested any other charge. The valence-band top is the perfect cell's highest level, moved by r²SCAN's step from its k-point to the true top, and the gap of 3.1 eV is HSE06's by our DFT code.", "As the Fermi level rises through the gap, the defect's charge goes from +1 to 0. (+1/0) is shallow: no deeper state of its electron was found, and a hydrogen-like model with a calculated band mass of 0.93 free-electron masses binds it by roughly 0.072 eV. No negative state was found to be stable in the gap (but no starting structure put a second electron into the first one's distortion).", "Counting from the valence-band top, the study from r²SCAN's energies, in the same gap, has (+1/0) at 2.84 eV. That study's energy at a charge of 0 isn't plain r²SCAN's, whose self-interaction tends to spread a carrier. The trapped electron's energy is taken from its orbital, as calculated in the same structure without that carrier. Not all of that study's levels are settled.", "At a charge of +1, it has 4 Y at 2.91 to 3.09 Å and 1 F at 3.07 Å, where Se had 4 Y at 2.81 to 2.94 Å and 1 F at 3.11 Å.", "In HSE06 some of the charge is in a band at a charge of 0, so that state is left out.", "At a charge of −1 the extra electrons spread widely from each of the search's usual starting structures that settled in PBEsol, whose conduction band lies too low. So four distorted starting structures were relaxed again at a k-point where that band lies 0.13 eV higher. None gave a settled structure with those electrons localised in the gap. A DX centre isn't ruled out.", "These further numbers aren't settled. A state at a charge of 0 isn't counted, since some of the charge is in a band. If it is counted, then by HSE06's own states, at +1 and 0, (+1/0) lies 0.05 eV inside the conduction band. The energy of so spread an electron depends on the cell. At its one k-point, the perfect crystal's lowest empty level lies 0.24 eV above the conduction-band bottom, and the electron gains up to 0.08 eV by exchange with itself.", "A shallow level's depth isn't the hybrid's own, since the model takes its mass and permittivity from the study in r²SCAN. HSE06 often makes so wide a gap too narrow, by a few tenths of an eV or, in the widest, by over 2 eV, so levels may lie further from one edge or both than is given, and one just inside the true gap may be missed."], "on_the_method": {"known_error": "Twenty donors' levels were 0.13 eV from measured ones on average, but the eight deeper than 0.1 eV were 0.3 off and the worst 1.2."}}, "run_times": {"this_property": ["Our DFT code, r²SCAN single point (24 atoms, 18 k-points): 19 s on 4 vCPUs (AMD EPYC).", "Our DFT code, HSE06 single point with band energies (24 atoms, 18 k-points, bands at 2 k-points): 4.5 min on 16 vCPUs (AMD EPYC).", "Our DFT code, r²SCAN single point with band energies (24 atoms, 36 k-points, bands at 4 k-points): 11 s on 16 vCPUs (AMD EPYC).", "Our DFT code, r²SCAN DFPT Γ-point phonons, permittivity and Born charges with their ground state (24 atoms, 36 k-points, further k-points of its own for the field's response): 3.0 min on 16 vCPUs (AMD EPYC).", "pydefect, finite-size charge corrections, 16 runs: 2 to 4 s each on 4 vCPUs, summing to 40 s.", "Its runs, timed or not, include those on the perfect crystal, and the semilocal search for the defect's structures."]}}